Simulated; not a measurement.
{"formula": "KNaTcBr6", "space_group": "P-31c", "property": "magnetic ordering temperature, exchange couplings and magnons", "method": {"name": "r²SCAN+rVV10 fit to collinear orders' energies, with a classical Monte Carlo", "program": "The DFT code and UppASD 6.0.2", "known_error": "On insulators in our tests, it came within a quarter of the measured ordering temperature for 8 of 17, and was mostly too high."}, "notes": ["These values belong to the calculated collinear order, which may well not be the real one, and another order would have others.", "The couplings are from the energies of collinear orders, with the relaxed crystal held. 9 runs were made, in cells of up to 36 atoms. The k-meshes have 8 to 32 points.", "The model leaves out anisotropy, which can hold a collinear order against a small gain.", "The Curie–Weiss temperature is much rougher than an ordering temperature, and can have the wrong sign where couplings compete.", "A coupling's neighbours are the number of such pairs that an atom of its first site has, on average.", "With the same couplings, quantum spins S would have mean-field and Curie–Weiss temperatures (S + 1)/S times as large as these classical ones.", "The remaining notes are on the crystal's structure and ground state.", "Without a U, the gap in r²SCAN+rVV10 of a compound with moments on an open d shell can be several times too narrow.", "r²SCAN+rVV10 can choose the wrong magnetic order, or give one to a crystal that really has none."], "caution": "Some of these results are doubtful; see the notes after them.", "structure": {"cell": {"a": 7.188, "c": 13.011}, "sites": [["K", "2b", 0, 0, 0], ["Na", "2c", "1/3", "2/3", 0.25], ["Tc", "2d", "2/3", "1/3", 0.25], ["Br", "12i", 0.0411, 0.3901, 0.6367]], "relaxed_in": "r²SCAN+rVV10", "starting_structure": "a calculated one from the Alexandria database"}, "values": {"neel_temperature_K": null, "mean_field_temperature_K": null, "curie_weiss_temperature_K": -20, "model_keeps_the_order": false, "magnon_bandwidth_meV": null, "mean_spins_with_what_they_induce_μB": {"Tc": 3.0}, "chief_couplings": [{"pair": "Tc–Tc", "distance_Å": 7.19, "neighbours": 6, "spins": "67% opposed", "J_meV": -0.64}, {"pair": "Tc–Tc", "distance_Å": 7.72, "neighbours": 6, "spins": "67% opposed", "J_meV": -0.21}]}, "ground_state": {"method": "r²SCAN+rVV10", "program": "dft", "energy_above_hull_meV_per_atom": 44, "magnetic_order": "antiferromagnetic"}, "notes_on_the_results": {"notes": ["They are fitted to E = −Σ J e·e over pairs of unit vectors, so a positive J favours parallel spins. There are 2 couplings, out to 7.7 Å, which take in those of longer bonds. The fit misses the energies by 0.02 meV per spin, where those energies span 3.4 meV per spin.", "All of one atom's couplings add up to: Tc +1.71 meV. In such a sum each counts as positive where it favours this order. In the model, parallel spins lie 3.4 meV per spin above this order, with the structure held.", "Cooled in UppASD, the model ends in a spiral or canted state, 0.14 meV per spin below this order. That gain is 14.2% of the cooled state's energy. In that state the Tc–Tc pairs at 7.19 Å that are parallel in this order have a mean cosine of −0.14, and the Tc–Tc pairs at 7.19 Å that are opposed in this order have a mean cosine of −0.65.", "In a classical Monte Carlo (UppASD) the cooled state orders at 2.6 K, against 7.7 K in mean field. Since that state isn't the collinear order that was calculated, neither of its temperatures is given as a value. In one direction its order has next to no stiffness, since its layers or chains are hardly coupled or since couplings cancel, and a lone layer or chain of such spins never quite orders. So the Monte Carlo's figure is only an estimate: the temperature at which the order spreads across the finite sample that was simulated, or across one of its layers. Whether and where the real crystal orders would depend on its anisotropy and on quantum fluctuations, which are left out."]}, "run_times": {"this_property": ["r²SCAN+rVV10 single point, 9 runs (spin-polarised): from 13 s (18 atoms, 32 k-points) to 29 s (36 atoms, 12 k-points) on 16 vCPUs (Intel Xeon), summing to 3.0 min.", "UppASD, classical Heisenberg Monte Carlo temperature scan with the model's ground state (4 spins and 24 couplings per cell, supercells of some thousands of spins): 42 s on 16 vCPUs (Intel Xeon).", "Together these used 60 vCPU-minutes."]}}